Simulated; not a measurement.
{"formula": "BaZnMnF6", "space_group": "P312", "property": "magnetic ground state among collinear orders", "method": {"name": "r²SCAN+U (U = 1.7 eV on Mn)", "program": "dft", "known_error": "On oxides and halides with a U in our tests, it told rightly whether a magnet has a net moment or is an antiferromagnet in 158 of 184, missed measured ordered moments by 0.3 μB on average, and gave an order to 10 of 11 that really have none. Its competing phases and elements may have used one too. Put on one zero, their energies agreed within 0.13 meV per atom in nine of ten, but about one magnetic run in fifty ended in another state."}, "notes": ["The moments are spins alone, and a site's is that within a sphere whose radius is about 0.4 of its atom's shortest bond.", "In our tests on five chlorides and bromides, the gap in r²SCAN with a U was up to 1.5 eV too narrow. We have tested no fluoride, whose gap may be several eV too narrow."], "caution": "Some of these results are doubtful; see the notes after them.", "structure": {"cell": {"a": 5.486, "c": 5.552}, "sites": [["Ba", "1a", 0, 0, 0], ["Zn", "1d", "1/3", "2/3", 0.5], ["Mn", "1f", "2/3", "1/3", 0.5], ["F", "6l", 0.0111, 0.3799, 0.293]], "relaxed_in": "r²SCAN+U (U = 1.7 eV on Mn)", "starting_structure": "a calculated one from the Alexandria database"}, "values": {"magnetic_order": "ferromagnetic", "kind_of_order_is_decided_in_this_method": false, "net_moment_μB_per_formula_unit": 5.0, "magnetisation_T": 0.4, "site_moments_μB": {"Mn": 4.26}, "list_of_orders": [{"order": "spins opposed in none of the Mn–Mn pairs at 5.49 Å and all at 5.55 Å", "energy_meV_per_magnetic_atom": 0.0}, {"order": "parallel spins", "energy_meV_per_magnetic_atom": 0}, {"order": "spins opposed in 2/3 of the Mn–Mn pairs at 5.49 Å and all at 5.55 Å", "energy_meV_per_magnetic_atom": 0.1}, {"order": "spins opposed in 2/3 of the Mn–Mn pairs at 5.49 Å and none at 5.55 Å", "energy_meV_per_magnetic_atom": 0.1}]}, "ground_state": {"method": "r²SCAN+U", "program": "dft", "energy_above_hull_meV_per_atom": 29}, "notes_on_the_results": {"notes": ["By their coarse meshes of k-points, the list's energies can be several meV off.", "The lowest orders that were compared lie within 1 meV per magnetic atom of each other, so in this method the crystal would order only below about 10 K, if at all, unless other pairs of spins couple more strongly.", "The magnetic order is undecided, since the lowest states are too close to rank with confidence. One of them has opposed spins and no net moment, and the values are for another.", "This is the lowest state found from four collinear starts. The list's distances and energies, per Mn, are from rougher runs with fewer k-points, on the structure relaxed from parallel spins. With the full k-points, and relaxed only where that promised a gain, the best other state lies within 0.1 meV per Mn of it. The gap depends on the order: in r²SCAN+U and on the same k-points, another state, with opposed spins and no net moment, has a gap that is 0.14 eV wider."]}}